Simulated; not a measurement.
{"formula": "Tl3VO4", "space_group": "Imm2", "property": "phonon spectrum", "method": {"name": "harmonic phonons by finite displacements in r²SCAN", "program": "The DFT code for the forces and phonopy 4.13 for the interpolation, with our own scripts for the force constants and sums", "known_error": "In our tests of r²SCAN on insulators without moments, the highest optical frequency at Γ, without any longitudinal shift, was typically 1.3% from the measured one (91 crystals) and the entropy at 298 K 1.2% (62), with nine in ten within about 6 and 4%, but one soft polar mode was 30% too low."}, "notes": ["The force constants are from frozen waves at 5 distinct wavevectors, on a superlattice that is at least 11 Å across. One further wave was calculated apart, and the interpolation doesn't use it.", "The LO–TO splitting is from Born charges and ε∞ found by perturbation theory with r²SCAN.", "The optical frequencies at Γ are without the shift of the longitudinal modes.", "The sums over the modes are given whether or not the crystal survives to each temperature, and leave out anharmonicity and thermal expansion.", "An instability between the calculated wavevectors could be missed, as could a weak one to a uniform strain.", "The Debye temperature is that of a Debye spectrum with the same mean frequency, and can lie far from the usual one, which rests on the sound waves.", "A negative frequency is an imaginary one.", "Wavevectors q are in the reciprocal axes of the conventional cell. After ≡ comes the shortest equivalent one.", "The vibrations are calculated without spin–orbit coupling, which can shift them with such heavy atoms.", "The remaining notes are on the crystal's structure and ground state.", "A real form can lie above another if it is made at high pressure or temperature. DFT can also misrank two forms, as r²SCAN puts rutile above anatase, and hcp Co above bcc.", "In our tests on thirteen oxides of pentavalent V, the gap in r²SCAN was from 13% narrower than the measured one to 30% wider, and more often wider.", "With spin–orbit coupling a gap in r²SCAN is usually too narrow, so it needn't be nearer the real one than the gap without."], "caution": "Some of these results are doubtful; see the notes after them.", "values": {"has_imaginary_modes": false, "highest_frequency_cm-1": 845, "optical_frequencies_at_gamma_cm-1": [24, 45, 48, 51, 58, 84, 87, 100, 108, 118, 121, 133, 296, 299, 339, 344, 345, 726, 753, 760, 833], "highest_longitudinal_frequency_at_gamma_cm-1": 845, "frequencies_at_zone_boundary_cm-1": {"q = (0, 1/2, 1/2)": [14, 30, 32, 35, 46, 51, 52, 67, 87, 98, 112, 117, 138, 148, 162, 301, 306, 328, 339, 369, 724, 763, 805, 839], "q = (1/2, 0, 1/2)": [17, 20, 34, 41, 44, 52, 61, 66, 73, 73, 100, 112, 133, 135, 181, 289, 312, 338, 362, 365, 741, 767, 783, 837], "q = (0, 0, 1) ≡ (0, 1, 0)": [20, 30, 42, 44, 45, 49, 50, 54, 83, 84, 87, 135, 141, 148, 178, 301, 342, 343, 344, 350, 719, 779, 788, 834], "q = (1/2, 1/2, 0)": [21, 30, 31, 41, 46, 54, 60, 69, 74, 104, 106, 130, 130, 144, 190, 288, 322, 329, 343, 346, 747, 750, 824, 832]}, "dispersion_cm-1": {"(ζ, 0, 0)": {"ζ = 0": [0, 0, 0, 24, 45, 48, 51, 58, 84, 87, 108, 115, 121, 133, 176, 296, 299, 339, 344, 345, 753, 760, 820, 833], "ζ = 1/4*": [10, 20, 22, 32, 41, 45, 56, 59, 80, 80, 103, 125, 130, 134, 181, 295, 308, 338, 344, 346, 749, 765, 813, 831], "ζ = 1/2": [16, 25, 28, 39, 41, 56, 58, 66, 71, 77, 106, 120, 134, 149, 180, 299, 318, 336, 343, 348, 745, 769, 800, 833], "ζ = 3/4*": [16, 26, 30, 45, 49, 52, 54, 61, 76, 77, 106, 132, 141, 154, 170, 311, 325, 341, 344, 352, 727, 784, 784, 833], "ζ = 1": [20, 30, 42, 44, 45, 49, 50, 54, 83, 84, 87, 135, 141, 148, 178, 301, 342, 343, 344, 350, 719, 779, 788, 834]}, "(0, ζ, 0)": {"ζ = 0": [0, 0, 0, 24, 45, 51, 57, 58, 84, 100, 104, 108, 118, 133, 174, 296, 299, 339, 344, 345, 726, 753, 833, 845], "ζ = 1/4*": [-10, -2, 22, 35, 43, 53, 57, 61, 83, 90, 112, 119, 120, 143, 171, 300, 301, 335, 344, 345, 725, 755, 833, 843], "ζ = 1/2*": [14, 17, 33, 38, 40, 53, 55, 62, 83, 84, 123, 124, 133, 148, 171, 300, 314, 334, 344, 345, 723, 760, 826, 839], "ζ = 3/4*": [23, 30, 36, 41, 42, 51, 52, 59, 84, 85, 112, 131, 137, 144, 176, 301, 331, 343, 343, 347, 720, 769, 806, 836], "ζ = 1": [20, 30, 42, 44, 45, 49, 50, 54, 83, 84, 87, 135, 141, 148, 178, 301, 342, 343, 344, 350, 719, 779, 788, 834]}, "(0, 0, ζ)": {"ζ = 0": [0, 0, 0, 24, 45, 48, 51, 58, 84, 87, 100, 108, 118, 121, 199, 297, 299, 341, 344, 345, 726, 760, 815, 841], "ζ = 1/4*": [8, 16, 19, 27, 45, 49, 52, 58, 85, 88, 99, 113, 122, 126, 189, 300, 301, 340, 342, 351, 725, 759, 809, 842], "ζ = 1/2*": [16, 27, 30, 34, 45, 46, 58, 61, 85, 87, 99, 126, 135, 138, 164, 302, 315, 336, 345, 357, 723, 764, 795, 840], "ζ = 3/4*": [19, 31, 38, 42, 44, 44, 54, 62, 84, 87, 93, 136, 142, 144, 164, 302, 334, 339, 349, 350, 720, 779, 783, 837], "ζ = 1": [20, 30, 42, 44, 45, 49, 50, 54, 83, 84, 87, 135, 141, 148, 178, 301, 342, 343, 344, 350, 719, 779, 788, 834]}}, "density_of_states": {"bin_width_cm-1": 50, "percent_of_modes": [21, 20, 16, 4, 0, 2, 14, 4, 0, 0, 0, 0, 0, 0, 4, 6, 7]}, "mean_frequency_cm-1": 248, "mean_frequency_by_element_cm-1": {"Tl": 52, "V": 402, "O": 357}, "debye_temperature_of_the_mean_frequency_K": 477, "widest_gap_cm-1": 350, "branch_groups": [{"branches": 15, "range_cm-1": [0, 199], "kinetic_energy_percent": {"Tl": 60, "O": 32}}, {"branches": 5, "range_cm-1": [285, 369], "kinetic_energy_percent": {"O": 87, "V": 12}}, {"branches": 4, "range_cm-1": [719, 845], "kinetic_energy_percent": {"O": 72, "V": 28}}], "zero_point_energy_meV_per_atom": 46.2, "vibrational_free_energy_meV_per_atom": {"50 K": 44, "100 K": 37, "200 K": 11, "298 K": -23, "600 K": -169, "1000 K": -418}, "vibrational_entropy_J_per_K_mol_atoms": {"50 K": 9.5, "100 K": 18.2, "200 K": 29.9, "298 K": 37.8, "600 K": 53.5, "1000 K": 65.8}, "isochoric_heat_capacity_J_per_K_mol_atoms": {"50 K": 10.4, "100 K": 14.8, "200 K": 18.9, "298 K": 21.0, "600 K": 23.6, "1000 K": 24.4}, "isochoric_specific_heat_at_298_K_J_per_g_K": 0.231, "mean_on_site_force_constant_N_per_m": {"Tl": 44, "V": 743, "O": 186}, "rms_displacement_along_one_axis_at_298_K_Å": null, "rms_displacement_along_one_axis_at_0_K_Å": null, "rms_displacement_by_axis_at_298_K_Å": null}, "structure": {"cell": {"a": 5.881, "b": 8.235, "c": 6.497}, "sites": [["Tl", "2a", 0, 0, 0], ["Tl", "4d", 0, 0.2351, 0.4724], ["V", "2b", 0, 0.5, 0.9577], ["O", "4c", 0.2545, 0, 0.311], ["O", "4d", 0, 0.3289, 0.1058]], "relaxed_in": "r²SCAN", "starting_structure": "a calculated one from the Materials Project"}, "ground_state": {"method": "r²SCAN", "program": "dft", "energy_above_hull_meV_per_atom": 7, "magnetic_order": "none"}, "notes_on_the_results": {"notes": ["No mode is imaginary at the wavevectors that were calculated. Between them the interpolation dips to 19i cm⁻¹ in a few modes, which is probably its own error. Calculated directly at q = (1/2, 0, 0), where it gave 19i, the lowest mode is 16 cm⁻¹. At its other dips, calculated directly, the lowest mode is 9 cm⁻¹ at q = (0, 1/6, 1/6).", "The zone's boundary is listed only where a wave doubles the cell. The softest mode there has 83% of its kinetic energy on Tl and 11% on O.", "The displacements are unsettled and may be far off, and the sums at 50 to 200 K are less sure than the rest, since they rest on the longest waves, which the interpolation makes too soft.", "The dispersion's lines are in the reciprocal axes of the conventional cell, and run from Γ up to the wave that doubles the primitive cell. A point with * is interpolated, which is least sure for the lowest branches, and can make a real mode imaginary. At ζ = 0 the longitudinal modes have their shift for that direction. Here the interpolation may well make the lowest modes too soft.", "The remaining notes are on the crystal's structure and ground state.", "The crystal lies 7 meV per atom above another structure of this formula, one from our own calculations in space group P6_3."]}, "run_times": {"this_property": ["r²SCAN single point, 19 runs (8 atoms): from 15 s (128 k-points) to 31 s (144 k-points) on 4 vCPUs (AMD EPYC), summing to 6.7 min.", "r²SCAN single point, 71 runs: from 9 s (16 atoms, 64 k-points) to 55 s (48 atoms, 25 k-points) on 16 vCPUs, summing to 26 min.", "r²SCAN DFPT permittivity and Born charges with their ground state (8 atoms, 108 k-points, further k-points of its own for the field's response): 11 s on 16 vCPUs (AMD EPYC).", "phonopy, phonon spectrum and thermal properties from given force constants (8 atoms): 3 s on 4 vCPUs (AMD EPYC).", "phonopy, phonon density of states from given force constants (8 atoms): 1 s on 4 vCPUs (AMD EPYC).", "phonopy, phonon dispersion from given force constants (8 atoms): 2 s on 4 vCPUs (AMD EPYC).", "Together these used 7.3 vCPU-hours."]}}